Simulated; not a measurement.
{"formula": "Bi3Al5O12", "space_group": "Ia-3d", "property": "point defect", "of": {"defect": "interstitial Al"}, "method": {"name": "HSE06 supercell at one k-point, with the atoms held where r²SCAN left them after a search in PBEsol, and corrected for its size", "program": "VASP 6.6.1, with our DFT code for the band gap and the permittivities, and pydefect 0.10.1 for the correction"}, "notes": ["Charges from +3 to +1 were calculated, in a supercell of 80 atoms whose images lie 10.6 Å apart. There, at one mean-value k-point, away from Γ, VASP relaxed eight defect structures with PBEsol, and then, with r²SCAN, the best at each charge that the defect held. A relaxation stops, often at its first step in the second functional, once it is predicted to gain under 4 meV more in the first or 8 meV in the second, and that gain is counted. One that runs out of steps may have up to 50 meV left. The size correction (after Kumagai and Oba) uses a static permittivity of 35.", "Only its likeliest places were calculated, so a lower one may have been missed. Only the nearest neighbours are listed, so longer bonds may be left out.", "In such a compound of Bi, HSE06's gap may be too wide as well as too narrow, and the levels' depths err with it.", "The remaining notes are on the crystal's structure and ground state.", "With spin–orbit coupling a gap in r²SCAN is usually too narrow, so it needn't be nearer the real one than the gap without."], "caution": "Some of these results are doubtful; see the notes after them.", "values": {"host_band_gap_eV": 4.36, "stable_charges": null, "transition_levels": [{"charges": "+3/+1", "above_valence_band_eV": 3.03, "below_conduction_band_eV": 1.33}, {"charges": "+1/0", "above_valence_band_eV": null, "below_conduction_band_eV": null}]}, "structure": {"cell": {"a": 12.269}, "sites": [["Bi", "24c", 0.125, 0, 0.25], ["Al", "16a", 0, 0, 0], ["Al", "24d", 0.375, 0, 0.25], ["O", "96h", 0.0343, 0.0464, 0.6468]], "relaxed_in": "r²SCAN", "starting_structure": "a calculated one from the Alexandria database"}, "ground_state": {"method": "r²SCAN", "program": "our DFT code", "energy_above_hull_meV_per_atom": 59, "magnetic_order": "none"}, "notes_on_the_results": {"notes": ["VASP then ran HSE06 on three of the defect's structures and on the perfect cell, with the atoms held. Those are the states that were stable in r²SCAN or might become so, and the hybrid hasn't tested any other charge. The valence-band top is the perfect cell's highest level, moved by r²SCAN's step from its k-point to the true top, and the gap of 4.4 eV is HSE06's by our DFT code. These values leave out spin–orbit coupling, which narrows the ground state's gap by 0.53 eV.", "The study in r²SCAN has these doubts. No charge more negative than +1 was calculated. The defect may rearrange again to take more carriers, so which of those are stable isn't known. The hybrid ran only on its structures, so a level beside a charge of 0 isn't settled here either.", "As the Fermi level rises through the gap, the defect's charge seems to go from +3 to +1, then 0. (+3/+1) lies 3.03 eV above the valence-band top and 1.33 eV below the conduction-band bottom. It takes more than one electron at once (negative U), and there the charge +2 lies 0.16 eV higher. (+1/0) isn't settled: at a charge of 0, its electron might trap itself in so polar a crystal, and no distortion that would trap it was calculated. It isn't known whether the defect can turn negative.", "Counting from the valence-band top, the study from r²SCAN's energies, in the same gap, has (+3/+1) at 3.07 eV; (+1/0) not settled. Not all of that study's levels are settled.", "At a charge of +3, it has 4 O at 1.72 to 1.78 Å. At a charge of +1, it has 4 O at 1.76 to 1.92 Å, and one Bi atom has moved 0.9 Å away from it.", "The remaining notes are on the crystal's structure and ground state.", "The ground state's band edges weren't searched for again with spin–orbit coupling, so its gap with that may be too wide.", "Without spin–orbit coupling, a wide gap in r²SCAN of an oxide of Bi is typically within about 10% of the measured edge of absorption."], "on_the_method": {"known_error": "This sort of defect wasn't checked systematically, but donors' levels deeper than 0.1 eV were 0.3 eV from measured ones on average, and anion vacancies' 0.5 eV."}}, "run_times": {"this_property": ["Our DFT code, r²SCAN single point (80 atoms, 3×3×3 k-mesh): 10 s on 16 vCPUs (AMD EPYC).", "Our DFT code, HSE06 single point (80 atoms, 2×2×2 k-mesh): 2.2 min on 32 vCPUs (AMD EPYC).", "Our DFT code, r²SCAN single point with band energies (80 atoms, 3×3×3 k-mesh, bands at 4 k-points): 12 s on 16 vCPUs (AMD EPYC).", "Our DFT code, r²SCAN DFPT Γ-point phonons, permittivity and Born charges with their ground state (80 atoms, 3×3×3 k-mesh, further k-points of its own for the field's response): 4.6 min on 16 vCPUs (AMD EPYC).", "pydefect, finite-size charge corrections, 14 runs: 2 to 3 s each on 4 vCPUs, summing to 32 s.", "Its runs, timed or not, include those on the perfect crystal, and the semilocal search for the defect's structures."]}}